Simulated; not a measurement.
{"formula": "RbClF4", "space_group": "I4/mcm", "property": "spin–orbit splittings at the band edges", "method": {"name": "r²SCAN with spin–orbit coupling", "program": "dft", "known_error": "In our tests on 11 semiconductors with no atom heavier than tellurium, r²SCAN's split-off energies were typically 5% under the measured ones (in Carrier and Wei, arXiv:cond-mat/0403409), while its gaps are usually too narrow, and its spin splittings have had only one test against measurement (Sakano et al., arXiv:1205.3005)."}, "notes": ["The bands, and so the gap, were made self-consistent with spin–orbit coupling, with no atom moved.", "The crystal has an inversion, which with time reversal keeps every level twofold, so no band's spins are split.", "Coordinates of k are in the reciprocal axes of the conventional cell.", "The remaining notes are on the crystal's structure and ground state.", "The gap of a halide in r²SCAN is typically 25 to 35% too narrow, by our tests."], "values": {"r²SCAN_gap_without_the_coupling_eV": 4.05, "r²SCAN_gap_with_the_coupling_eV": 4.04, "valence_top_at": "near k = (0.33, 0, 0)", "conduction_bottom_at": "zone-boundary point k = (0, 0, 1)", "valence_spin_splitting_meV": 0, "valence_spin_splitting_coefficient_α_eV_Å": 0, "conduction_spin_splitting_meV": 0, "conduction_spin_splitting_coefficient_α_eV_Å": 0}, "structure": {"cell": {"a": 6.342, "c": 11.159}, "sites": [["Rb", "4a", 0, 0, 0.25], ["Cl", "4d", 0, 0.5, 0], ["F", "16l", 0.1434, 0.6434, 0.1148]], "relaxed_in": "r²SCAN", "starting_structure": "a calculated one, made by putting other elements into a structure from the Materials Project or the Crystallography Open Database and relaxing it with the learned potential PET-OMat"}, "ground_state": {"method": "r²SCAN", "program": "dft", "energy_above_hull_meV_per_atom": 7, "magnetic_order": "none"}, "notes_on_the_results": {"notes": ["Without the coupling, neither edge is a threefold level that lies clear of the other bands, so no split-off energy is given.", "The remaining notes are on the crystal's structure and ground state.", "The crystal lies 7 meV per atom above another structure of this formula, one from Alexandria in space group C2/c."]}, "run_times": {"this_property": ["r²SCAN+SOC single point with band energies (12 atoms, 36 k-points, with a search for the band edges over many further k-points): 12 s on 16 vCPUs (Intel Xeon)."]}}